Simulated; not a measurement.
{"formula": "NaZnF3", "space_group": "Cmcm", "property": "relaxed structure and formation energy", "method": {"name": "r²SCAN", "program": "dft", "known_error": "On oxides and halides in our tests, it missed measured formation enthalpies by 0.07 eV per atom and volumes by 1% on average. Its competing phases and elements may have used any of our builds. Put on one zero, their energies agreed within 0.13 meV per atom in nine of ten, but about one magnetic run in fifty ended in another state."}, "notes": ["A learned potential took the relaxation's first steps, and DFT finished it. No distortion of lower symmetry was looked for, except any that an order of spins or orbitals brings, so the crystal may be unstable against one.", "The hull is built from a list of measured and predicted phases of these elements, in the same method. Most of those were relaxed by a learned potential and then loosely by DFT, which in a few left the potential's cell as it was.", "A label such as F1 counts that element's sites, in the structure's order.", "The formation energy is relative to bcc Na, hcp Zn and F₂ molecules.", "The gap of a halide in r²SCAN is typically 25 to 35% too narrow, by our tests."], "structure": {"cell": {"a": 3.034, "b": 10.03, "c": 7.408}, "sites": [["Na", "4c", 0, 0.2541, 0.25], ["Zn", "4a", 0, 0, 0], ["F", "4c", 0, 0.9229, 0.25], ["F", "8f", 0, 0.3697, 0.5598]], "relaxed_in": "r²SCAN", "before_relaxation": {"source": "a calculated one from the Materials Cloud three-dimensional crystals database, as copied in the data set Massive Atomic Diversity", "space_group": "Cmcm", "cell": {"a": 3.049, "b": 10.118, "c": 7.434}, "sites": [["Na", "4c", 0, 0.2546, 0.25], ["Zn", "4a", 0, 0, 0], ["F", "4c", 0, 0.9235, 0.25], ["F", "8f", 0, 0.3705, 0.5587]]}}, "values": {"formation_energy_eV_per_atom": -2.757, "energy_above_hull_meV_per_atom": 13, "cohesive_energy_eV_per_atom": 3.79, "band_gap_eV": 5.0, "gap_is_direct": false, "least_direct_gap_eV": 5.23, "density_g_per_cm3": 4.28, "volume_Å3_per_atom": 11.27, "magnetic_order": "none", "dimensions_of_bonding": 3, "is_polar": false, "nearest_neighbours_Å": {"Zn–F": 2.01, "Na–F": 2.27}, "neighbours": {"Na": "8 F (2 at 2.27, 4 at 2.41 and 2 at 2.57 Å)", "Zn": "6 F (2 at 2.01 and 4 at 2.05 Å) [ZnF₆ octahedron, angles 85 to 95°]", "F1": "2 Zn at 2.01 Å (135° apart) and 2 Na at 2.27 Å", "F2": "2 Zn at 2.05 Å (95° apart) and 3 Na (2 at 2.41 and 1 at 2.57 Å)"}, "shortest_distances_of_other_pairs_Å": {"Na–Na": 3.03, "Zn–Zn": 3.03, "Na–Zn": 3.15}, "lowest_mixture_of_other_formulas": [{"formula": "Na2ZnF4", "space_group": "Pbam", "share_of_atoms": 0.7, "formation_energy_eV_per_atom": -2.827, "structure_is_by_analogy": true}, {"formula": "ZnF2", "space_group": "P4_2/mnm", "share_of_atoms": 0.3, "formation_energy_eV_per_atom": -2.591, "structure_is_from": "the Materials Project"}], "energy_above_that_mixture_meV_per_atom": -1}, "measured": ["Measured on NaZnF3 (Pnma): formation enthalpy -1341 kJ/mol (powder, 298 K, quantitative DTA of the reaction NaF + ZnF2).", "Measured on NaZnF3 (Pnma): formation enthalpy -1344 kJ/mol, or -2.785 eV/atom (powder, 298 K, solution calorimetry in nitric acid).", "Measured on NaZnF3 (Pnma): formation enthalpy -1344 kJ/mol (powder, 298 K, solution calorimetry in nitric acid).", "Measured on NaZnF3 (Pnma): volume 11.72 Å³/atom (293 K, diffraction)."], "notes_on_the_results": {"notes": ["Through its 8 F, Na shares faces with 2 Na, edges with 4 Na and 6 Zn, and corners with 4 Zn. Through its 6 F, Zn shares edges with 6 Na and 2 Zn, and corners with 4 Na and 2 Zn (Zn–F–Zn 135°).", "The crystal lies 13 meV per atom above another structure of this formula, a measured one (COD 1546378) in space group Pnma. That structure has a formation energy of −2.770 eV per atom and 11.6 Å³ per atom, and is listed with 20 atoms in its primitive cell. On its own mesh of k-points, that structure's gap is 4.6 eV in r²SCAN.", "No moments survive from a start with parallel spins.", "The band gap is indirect, from a point near k = (0.41, 0, 0) to Γ. The least direct gap lies at Γ. Here k is in the reciprocal axes of the conventional cell."]}, "run_times": {"relaxation_and_ground_state": ["r²SCAN single point, 2 runs (10 atoms): 10 s (96 k-points, spin-polarised) and 11 s (400 k-points) on 4 vCPUs (AMD EPYC).", "r²SCAN relaxation (10 atoms, 96 k-points, 4 steps): 11 s on 4 vCPUs (AMD EPYC).", "r²SCAN single point with band energies, 2 runs (10 atoms, 96 k-points): 8 s (bands at 17 k-points) and 12 s (bands at 100 k-points) on 4 vCPUs (AMD EPYC).", "Together these used 3.5 vCPU-minutes."]}}